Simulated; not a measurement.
{"formula": "Sr4MnN4", "space_group": "P-1", "property": "band gap and magnetic moments under pressure", "method": {"name": "r²SCAN, from cells of slightly less and more volume with the shape and atoms relaxed, at 0 K", "program": "dft", "known_error": "In our tests of r²SCAN on nine mostly stiff crystals without moments, the gap's dE/d ln V was on average 1.0 eV from the measured one and its dE/dP 7 meV per GPa, though a soft crystal's error per GPa can be many times that, and those tests say nothing of a magnet's slopes."}, "notes": ["The remaining notes are on the crystal's structure and ground state.", "r²SCAN can choose the wrong magnetic order, or give one to a crystal that really has none."], "caution": "Some of these results are doubtful; see the notes after them.", "structure": {"cell": {"a": 6.16, "b": 6.501, "c": 9.274, "alpha": 108.36, "beta": 100, "gamma": 93.36}, "sites": [["Sr", "2i", 0.2333, 0.4786, 0.3633], ["Sr", "2i", 0.268, 0.3365, 0.8735], ["Sr", "2i", 0.2617, 0.9675, 0.0871], ["Sr", "2i", 0.2406, 0.0662, 0.4834], ["Mn", "2i", 0.2879, 0.7222, 0.7305], ["N", "2i", 0.0702, 0.8902, 0.7778], ["N", "2i", 0.1853, 0.4414, 0.6299], ["N", "2i", 0.4663, 0.7172, 0.9018], ["N", "2i", 0.4567, 0.8251, 0.6216]], "relaxed_in": "r²SCAN", "starting_structure": "a calculated one from the Materials Project"}, "values": {"gap_slope_with_pressure_meV_per_GPa": null, "gap_slope_with_log_volume_eV": null, "least_direct_gap_slope_with_log_volume_eV": null, "log_moment_slope_with_log_volume": null, "hydrostatic_bulk_modulus_GPa": null}, "ground_state": {"method": "r²SCAN", "program": "dft", "energy_above_hull_meV_per_atom": 78, "band_gap_eV": 0.41, "magnetic_order": "antiferromagnetic"}, "notes_on_the_results": {"notes": ["Those differ slightly, which adds to the error of any difference between the runs, and can by itself fail a check.", "Under pressure the energy jumps in a strained cell, as it does where the electrons end in another state, so no slope is given.", "A small strain leads to a lower energy, so the structure may be unstable, and these results are for it with its symmetry kept.", "The remaining notes are on the crystal's structure and ground state.", "The crystal's relaxation moved far from the starting structure.", "Another structure of this formula, one from the Materials Project in space group Pnma, lies 32 meV per atom below the crystal.", "Without a U, the gap in r²SCAN of a compound with moments on an open d shell can be several times too narrow."]}, "run_times": {"this_property": ["r²SCAN relaxation in a fixed cell, 11 runs (36 atoms, 72 k-points, spin-polarised): from 2.2 min to 4.9 min (both of those: 5 steps) on 16 vCPUs, summing to 42 min.", "r²SCAN single point with band energies, 3 runs (36 atoms, 72 k-points, bands at 48 k-points, spin-polarised): 1.9 to 2.6 min each on 16 vCPUs (Intel Xeon), summing to 6.9 min.", "r²SCAN single point with band energies (36 atoms, 72 k-points, bands at 48 k-points, spin-polarised): 4.5 min on 16 vCPUs (Intel Xeon).", "r²SCAN single point with band energies (36 atoms, 72 k-points, bands at 48 k-points, spin-polarised): 4.2 min on 32 vCPUs (Intel Xeon).", "Together these used 17 vCPU-hours."]}}